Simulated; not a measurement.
{"formula": "BiTeI", "space_group": "P3m1", "property": "relaxed structure and ground state", "method": {"name": "PBE+D3", "program": "dft", "in_general": "The crystal is relaxed with density functional theory in a plane-wave PAW code, using PBE+D3, with spin. That is PBE, a GGA functional, with the D3(BJ) correction for dispersion forces. DFT starts from a learned potential's guess (PET-MAD or PET-OMat) where that lies near the starting structure, and from the starting structure too where the guess goes far. A few collinear magnetic orders are tried wherever a moment survives, and the relaxation keeps the starting symmetry unless such an order lowers it. All this is at 0 K, for perfectly ordered crystals, without zero-point energy, spin–orbit coupling or a Hubbard U.", "caveats": ["Spin–orbit coupling, which is left out, may narrow or close this gap. In our tests on 266 insulators with bismuth, pooled over methods from PBE and r²SCAN to hybrids and G₀W₀, it took 0.45 eV off the gap in the median, and up to 1.7.", "It is sometimes given in P3, a subgroup of this structure's P3m1."]}, "values": {"volume_Å3_per_atom": 37.19, "density_g_per_cm3": 6.9, "formation_energy_eV_per_atom": -0.351, "band_gap_eV": 1.14, "least_direct_gap_eV": 1.15, "magnetic_order": "none"}, "structure": {"cell": {"a": 4.343, "c": 6.831}, "sites": [["Bi", "1a", 0, 0, 0], ["Te", "1b", "1/3", "2/3", 0.2517], ["I", "1c", "2/3", "1/3", 0.6913]], "relaxed_in": "PBE+D3", "starting_structure": "a calculated one from the Materials Project", "before_relaxation": {"space_group": "P3m1", "cell": {"a": 4.396, "c": 7.223}, "sites": [["Bi", "1a", 0, 0, 0], ["Te", "1b", "1/3", "2/3", 0.2345], ["I", "1c", "2/3", "1/3", 0.7102]]}}, "notes_on_the_results": {"notes": ["Relaxed BiTeI: space group P3m1, 3 atoms in the primitive cell, 37.19 Å³ per atom, 6.90 g/cm³", "Neighbours: Bi has 3 Te at 3.04 Å and 3 I at 3.28 Å [BiTe₃I₃ octahedron, angles 83 to 93°]. Te has 3 Bi at 3.04 Å. I has 3 Bi at 3.28 Å.", "The strongest bonds, judged by their lengths, form layers, and the shortest contact between those is Te–I at 3.91 Å.", "Formation energy: −0.351 eV per atom, from rhombohedral Bi (space group R-3m), trigonal Te (space group P3_121) and solid I₂ (space group Cmce).", "Magnetism: no moments survive from a start with parallel spins.", "Band gap (PBE+D3): 1.14 eV, indirect, from a point near k = (0.02, 0.02, 0.5) to A. At their nearest, the two edges' k-points lie 0.06 Å⁻¹ apart. The least direct gap is 1.15 eV, at A. Spin–orbit coupling, which is left out, may narrow or close this gap. In our tests on 266 insulators with bismuth, pooled over methods from PBE and r²SCAN to hybrids and G₀W₀, it took 0.45 eV off the gap in the median, and up to 1.7. Here k is in the reciprocal axes of the conventional cell."]}, "run_times": {"this_calculation": ["PBE+D3 single point (3 atoms, 108 k-points, spin-polarised): 11 s on 4 vCPUs (Intel Xeon).", "PBE+D3 relaxation, 2 runs (3 atoms): 19 s (108 k-points, 9 steps) and 28 s (450 k-points, 5 steps) on 4 vCPUs (Intel Xeon).", "PBE+D3 single point with band energies, 4 runs (3 atoms, 108 k-points): from 3 s (bands at 3 k-points) to 14 s (bands at 68 k-points) on 4 vCPUs (Intel Xeon), summing to 27 s.", "s-dftd3, D3 dispersion energies at several volumes (3 atoms): 1 s on 4 vCPUs (AMD EPYC).", "Together these used 5.7 vCPU-minutes."]}}